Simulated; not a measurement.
{"material": "amorphous Al₀.₉Ta₀.₁O₁.₆ on 4H-SiC", "family": "amorphous insulators on GaN and silicon carbide", "design": {"channel": "4H-SiC", "host": "Al", "guest": "Ta", "share": 0.1, "nitrogen": 0}, "what": "one cell of amorphous Al₀.₉Ta₀.₁O₁.₆", "formula": "Al41Ta5O74", "method": "Quenched from the melt with the learned potential PET-MAD, which also gave the vibrations, and relaxed with its cell in r²SCAN (our DFT code). The gap with vibrations is from one snapshot, so its difference from the gap at rest is noisy. A gap is at Γ. It passes over one filled level for every 20 anions, and up to as many empty ones that are spread over fewer than ten atoms. The number of empty levels that are passed over is 4 in r²SCAN, 4 in HSE06, and in dielectric-dependent PBE0 3 at rest and 4 in the snapshot. So those four gaps may not all end on the same level. With 3 empty levels passed over in each, and the same filled ones, the gaps would be 4.33, 5.53, 7.21 and 6.81 eV. Our DFT code is version 0.2.0, and VASP is version 6.6.1, in our patched build r10. PET-MAD gives forces in two ways, as the gradient of its energy and by a quicker direct prediction, which needn't agree with it. This cell was quenched with the gradient, and the glasses in the method's own check against measurements with the direct forces. The optical permittivity is from r²SCAN in VASP.", "check_against_measurements": {"summary": "Barriers for holes were compared with 18 photoemission values from three groups, mostly of simple oxides on GaN. A change of insulator within one group's values was 0.63 eV off, against 1.03 eV for predicting no change, but among the metal oxides alone it was hardly better than predicting no change. Barriers for electrons failed the same check (1.6 eV off, no better than no change), and oxynitrides, the interface's own dipole and the other properties are unchecked.", "properties": {"barrier for holes": {"bar": "missed, with an error in a change of 0.63 eV, where 0.5 was allowed and predicting no change gives 1.03", "least_change_taken_as_resolved": "0.65 eV"}}, "failed": {"barrier for electrons": "an error in a change of 1.63 eV, against a bar of 0.50 and 1.60 for predicting no change"}}, "known_limit": "Against 12 measured cases on GaN and SiC, ten of this method's conduction edges were within about 0.8 eV, as often high as low. MgO's was about 3 eV too low, and that of an oxide of Al and Ti 1.5 eV too high. So a change in the barrier for electrons between insulators was no better than predicting none.", "caveats": ["By our own rule, a cell is partly crystallised if its cations' strongest Bragg peak is over half a perfect crystal's. Glassy ones have 0.15 to 0.4 of it, and some lie between.", "The hybrid's gaps of these glasses can miss those of real films by about 2 eV either way. Silica's is 9.9 eV against a measured 8.9 (Afanas'ev and Stesmans, 2000), and MgO's barriers on GaN are 2.3 eV for holes and 0.1 for electrons, against a measured 1.2 and 2.8 (Supardan and colleagues, 2019)."], "quench_ps": 13.8, "partly_crystallised": false, "density_g_cm3": 3.849, "optical_permittivity_zz": 2.936, "gap_ev": {"r2scan": 4.398, "hse06": 5.614, "dielectric_dependent_pbe0": 7.205, "dielectric_dependent_pbe0_with_vibrations": 7.033}, "cations": {"Al": {"anions_around": 4.561, "median_bond_angstrom": 1.809}, "Ta": {"anions_around": 6.0, "median_bond_angstrom": 1.96}}, "largest_force_left_ev_angstrom": 0.025, "structure_from_learned_potential": {"lattice_angstrom": [[11.095, 0.0, 0.0], [0.0, 11.095, 0.0], [0.0, 0.0, 11.095]], "sites_fractional": [["O", 0.6801, 0.5179, 0.6117], ["O", 0.2923, 0.6031, 0.2156], ["O", 0.5978, 0.3569, 0.8312], ["O", 0.5189, 0.2098, 0.0108], ["O", 0.0475, 0.3287, 0.7485], ["O", 0.9812, 0.098, 0.1006], ["O", 0.9539, 0.8821, 0.0458], ["Al", 0.0133, 0.7252, 0.2218], ["O", 0.9896, 0.2774, 0.2458], ["O", 0.4307, 0.1106, 0.2162], ["O", 0.0968, 0.6932, 0.0832], ["O", 0.756, 0.1633, 0.9107], ["O", 0.8964, 0.8169, 0.2846], ["O", 0.7912, 0.1833, 0.4032], ["Al", 0.5579, 0.0528, 0.6533], ["O", 0.44, 0.1696, 0.6382], ["Al", 0.4581, 0.9505, 0.1866], ["Al", 0.0106, 0.4227, 0.3189], ["O", 0.3419, 0.8467, 0.2157], ["Ta", 0.346, 0.5099, 0.6441], ["O", 0.9775, 0.0405, 0.3266], ["Al", 0.5798, 0.838, 0.9368], ["Al", 0.9286, 0.4941, 0.9626], ["Al", 0.0108, 0.0125, 0.9568], ["Al", 0.0704, 0.6459, 0.7498], ["Ta", 0.8025, 0.6201, 0.6524], ["Al", 0.2619, 0.4474, 0.1538], ["O", 0.5154, 0.9476, 0.0359], ["O", 0.3732, 0.2639, 0.4049], ["Al", 0.2891, 0.2155, 0.6846], ["Al", 0.7144, 0.8408, 0.2678], ["Al", 0.2903, 0.8647, 0.8685], ["O", 0.2565, 0.2277, 0.0714], ["O", 0.3799, 0.9848, 0.4022], ["Ta", 0.6829, 0.3025, 0.9687], ["Ta", 0.5269, 0.2569, 0.4834], ["Al", 0.0396, 0.1656, 0.7323], ["O", 0.2076, 0.0404, 0.2454], ["O", 0.2973, 0.5057, 0.4511], ["O", 0.7268, 0.8807, 0.8791], ["Al", 0.9063, 0.9647, 0.1935], ["O", 0.8346, 0.4325, 0.3365], ["Al", 0.7072, 0.6052, 0.0991], ["O", 0.1425, 0.7944, 0.2711], ["O", 0.8062, 0.7957, 0.6507], ["Al", 0.1297, 0.3834, 0.8912], ["O", 0.1814, 0.7099, 0.8503], ["O", 0.4641, 0.8094, 0.8305], ["O", 0.9237, 0.0045, 0.8041], ["Al", 0.0281, 0.0507, 0.4821], ["Al", 0.9339, 0.2521, 0.0993], ["O", 0.5722, 0.0975, 0.4704], ["Al", 0.5436, 0.9391, 0.4307], ["Al", 0.8007, 0.7392, 0.9197], ["O", 0.5226, 0.9054, 0.5918], ["O", 0.9825, 0.5816, 0.2804], ["O", 0.6324, 0.4654, 0.1106], ["O", 0.3264, 0.7427, 0.0049], ["Al", 0.2146, 0.3445, 0.4297], ["O", 0.5541, 0.8727, 0.2824], ["O", 0.9549, 0.5472, 0.6573], ["Al", 0.9419, 0.8716, 0.7033], ["Al", 0.4053, 0.2328, 0.1202], ["O", 0.1646, 0.1888, 0.4003], ["O", 0.0779, 0.146, 0.8948], ["O", 0.6744, 0.2788, 0.5907], ["O", 0.4257, 0.6549, 0.5972], ["Al", 0.0691, 0.4284, 0.6251], ["Al", 0.2426, 0.7467, 0.1442], ["O", 0.0679, 0.7783, 0.6498], ["O", 0.7242, 0.062, 0.6574], ["O", 0.2489, 0.347, 0.598], ["O", 0.0139, 0.3628, 0.0145], ["O", 0.1743, 0.4037, 0.2756], ["Al", 0.1946, 0.8425, 0.5774], ["O", 0.5741, 0.0409, 0.8129], ["O", 0.9512, 0.7579, 0.8412], ["Al", 0.4875, 0.0703, 0.9372], ["O", 0.1759, 0.5508, 0.6611], ["Al", 0.2851, 0.6112, 0.9231], ["O", 0.2941, 0.8608, 0.6985], ["O", 0.1444, 0.9175, 0.929], ["Al", 0.8346, 0.832, 0.4887], ["O", 0.7526, 0.9601, 0.1739], ["O", 0.5088, 0.5742, 0.3318], ["O", 0.7238, 0.6671, 0.2446], ["Ta", 0.3575, 0.6356, 0.3715], ["O", 0.2362, 0.4783, 0.9995], ["Al", 0.2329, 0.1578, 0.9317], ["O", 0.7768, 0.2701, 0.1358], ["O", 0.6511, 0.719, 0.0098], ["Al", 0.4395, 0.7993, 0.6735], ["O", 0.4091, 0.3822, 0.178], ["Al", 0.8305, 0.5912, 0.3375], ["O", 0.8309, 0.669, 0.4732], ["O", 0.2868, 0.7695, 0.4561], ["O", 0.3361, 0.0387, 0.9008], ["O", 0.7046, 0.8846, 0.4263], ["O", 0.9338, 0.9389, 0.5506], ["O", 0.3695, 0.5402, 0.8052], ["O", 0.8566, 0.6191, 0.0329], ["Al", 0.7486, 0.0293, 0.8163], ["Al", 0.2399, 0.9031, 0.3394], ["Al", 0.082, 0.1402, 0.2619], ["Al", 0.5414, 0.4472, 0.2399], ["O", 0.8036, 0.4073, 0.9286], ["Al", 0.7951, 0.1642, 0.5555], ["O", 0.0615, 0.4038, 0.4706], ["O", 0.4785, 0.3989, 0.5983], ["Al", 0.767, 0.2924, 0.2996], ["O", 0.9531, 0.1623, 0.5916], ["O", 0.0475, 0.5286, 0.8661], ["O", 0.154, 0.9514, 0.4738], ["Al", 0.3149, 0.1184, 0.3422], ["Al", 0.6178, 0.3945, 0.6833], ["O", 0.7588, 0.6275, 0.8122], ["O", 0.6037, 0.3326, 0.3369], ["Al", 0.0612, 0.7834, 0.9589], ["O", 0.1743, 0.1107, 0.672], ["O", 0.2629, 0.2832, 0.8345]]}, "structure_after_r2scan": {"lattice_angstrom": [[11.263, 0.283, 0.183], [0.283, 11.153, -0.173], [0.183, -0.173, 10.984]], "sites_fractional": [["O", 0.6818, 0.5143, 0.6179], ["O", 0.3013, 0.5979, 0.1937], ["O", 0.5936, 0.3634, 0.838], ["O", 0.5163, 0.2073, 0.009], ["O", 0.0507, 0.3332, 0.741], ["O", 0.9863, 0.0992, 0.0971], ["O", 0.9492, 0.8895, 0.0422], ["Al", 0.033, 0.72, 0.25], ["O", 0.9989, 0.2765, 0.2431], ["O", 0.4217, 0.1078, 0.2104], ["O", 0.1018, 0.7207, 0.1008], ["O", 0.7486, 0.1607, 0.9096], ["O", 0.9128, 0.8188, 0.299], ["O", 0.7902, 0.1905, 0.4064], ["Al", 0.5607, 0.0546, 0.653], ["O", 0.4457, 0.1764, 0.6407], ["Al", 0.4516, 0.9464, 0.1877], ["Al", 0.0159, 0.4205, 0.3168], ["O", 0.3474, 0.834, 0.2224], ["Ta", 0.3459, 0.5168, 0.6395], ["O", 0.9824, 0.0422, 0.3235], ["Al", 0.5791, 0.8355, 0.9325], ["Al", 0.9179, 0.4869, 0.9543], ["Al", 0.0061, 0.0138, 0.9488], ["Al", 0.0633, 0.6471, 0.755], ["Ta", 0.8021, 0.6154, 0.6495], ["Al", 0.2628, 0.4472, 0.1459], ["O", 0.5085, 0.9453, 0.0352], ["O", 0.3826, 0.2644, 0.4048], ["Al", 0.2939, 0.2235, 0.6793], ["Al", 0.7113, 0.8426, 0.2669], ["Al", 0.2951, 0.8722, 0.8767], ["O", 0.2527, 0.2285, 0.0718], ["O", 0.3799, 0.9883, 0.4026], ["Ta", 0.6792, 0.3044, 0.97], ["Ta", 0.5322, 0.2559, 0.4807], ["Al", 0.0519, 0.1745, 0.7199], ["O", 0.209, 0.0228, 0.2502], ["O", 0.2918, 0.5178, 0.4462], ["O", 0.724, 0.8786, 0.8823], ["Al", 0.9099, 0.9632, 0.1939], ["O", 0.8375, 0.4332, 0.3322], ["Al", 0.7012, 0.6065, 0.099], ["O", 0.1714, 0.7557, 0.3096], ["O", 0.8052, 0.7902, 0.6513], ["Al", 0.1274, 0.3888, 0.8895], ["O", 0.1688, 0.6999, 0.8586], ["O", 0.4676, 0.8128, 0.828], ["O", 0.9145, 0.9944, 0.8072], ["Al", 0.0111, 0.0324, 0.4803], ["Al", 0.9383, 0.2538, 0.0993], ["O", 0.5752, 0.0934, 0.4683], ["Al", 0.5407, 0.9382, 0.4315], ["Al", 0.8017, 0.7387, 0.9235], ["O", 0.5168, 0.91, 0.5927], ["O", 0.9849, 0.5772, 0.2776], ["O", 0.6284, 0.4698, 0.1111], ["O", 0.3242, 0.7453, 0.9952], ["Al", 0.2217, 0.3524, 0.4216], ["O", 0.5554, 0.8787, 0.278], ["O", 0.9589, 0.5519, 0.6545], ["Al", 0.9346, 0.8651, 0.7039], ["Al", 0.3999, 0.2311, 0.1181], ["O", 0.1793, 0.2015, 0.3796], ["O", 0.0754, 0.1408, 0.8814], ["O", 0.671, 0.2765, 0.5966], ["O", 0.4288, 0.6545, 0.6079], ["Al", 0.0791, 0.4333, 0.6228], ["Al", 0.252, 0.7437, 0.1414], ["O", 0.0701, 0.7808, 0.6548], ["O", 0.7246, 0.0601, 0.656], ["O", 0.2517, 0.3532, 0.5927], ["O", 0.0097, 0.3613, 0.0094], ["O", 0.1769, 0.4116, 0.2709], ["Al", 0.1948, 0.8473, 0.5901], ["O", 0.5737, 0.0383, 0.8124], ["O", 0.9494, 0.7555, 0.8455], ["Al", 0.4837, 0.0681, 0.9382], ["O", 0.1757, 0.5548, 0.6628], ["Al", 0.28, 0.6091, 0.9201], ["O", 0.2908, 0.8606, 0.7102], ["O", 0.1432, 0.9173, 0.9303], ["Al", 0.8315, 0.8232, 0.4841], ["O", 0.7589, 0.9604, 0.1854], ["O", 0.4937, 0.5823, 0.3249], ["O", 0.7275, 0.6735, 0.2436], ["Ta", 0.34, 0.6465, 0.3607], ["O", 0.228, 0.4799, 0.9949], ["Al", 0.2253, 0.1581, 0.9292], ["O", 0.7819, 0.2738, 0.1364], ["O", 0.6473, 0.7211, 0.0124], ["Al", 0.4381, 0.8034, 0.672], ["O", 0.4084, 0.3794, 0.1753], ["Al", 0.8317, 0.5897, 0.3291], ["O", 0.8291, 0.662, 0.47], ["O", 0.3068, 0.7827, 0.473], ["O", 0.3343, 0.0381, 0.9049], ["O", 0.6991, 0.8752, 0.4283], ["O", 0.9243, 0.9271, 0.5475], ["O", 0.3677, 0.5328, 0.804], ["O", 0.8494, 0.614, 0.0319], ["Al", 0.7452, 0.0246, 0.8168], ["Al", 0.2482, 0.901, 0.3537], ["Al", 0.0888, 0.137, 0.2594], ["Al", 0.5329, 0.4484, 0.2386], ["O", 0.7999, 0.399, 0.9232], ["Al", 0.7931, 0.1649, 0.5597], ["O", 0.0655, 0.4055, 0.4682], ["O", 0.48, 0.4011, 0.596], ["Al", 0.7669, 0.2978, 0.3014], ["O", 0.9526, 0.152, 0.5923], ["O", 0.0383, 0.5268, 0.8654], ["O", 0.1489, 0.9508, 0.4826], ["Al", 0.3157, 0.1189, 0.3398], ["Al", 0.6121, 0.3986, 0.6873], ["O", 0.7642, 0.628, 0.8133], ["O", 0.6038, 0.3386, 0.335], ["Al", 0.0602, 0.7873, 0.9631], ["O", 0.1884, 0.1192, 0.6606], ["O", 0.2559, 0.2823, 0.8351]]}, "run_times": ["r²SCAN and HSE06 on the channel's crystal in our DFT code (8 atoms): 8 s on 16 vCPUs (Intel Xeon).", "melt and quench of the insulator on the channel with PET-MAD, 10 runs (289 atoms): 625 to 1,471 s each on 16 vCPUs (AMD EPYC, Intel Xeon).", "r²SCAN relaxation of the stack in our DFT code, 10 runs (385 atoms): 147 to 243 s each on 16 vCPUs (AMD EPYC).", "melt, quench and vibrations of the glass with PET-MAD, on its energy's gradient, 6 runs (120 atoms): 2,343 to 4,882 s each on 4 vCPUs (AMD EPYC, Intel Xeon).", "r²SCAN relaxation of the glass in our DFT code, 6 runs (120 atoms): 90 to 386 s each on 16 vCPUs (AMD EPYC, Intel Xeon).", "levels of the glass in our DFT code, once with HSE06 and twice with dielectric-dependent PBE0, 6 runs (120 atoms): 142 to 368 s each on 16 vCPUs (AMD EPYC)."]}